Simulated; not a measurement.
{"formula": "Cs2PbPuSe4", "space_group": "P2/m", "property": "relaxed structure and formation energy", "method": {"name": "r²SCAN+rVV10", "program": "dft", "known_error": "On compounds of Pa to Cm in our tests, with or without rVV10, it missed over 50 measured formation enthalpies by 0.07 to 0.08 eV per atom and 147 volumes by 2.2% on average."}, "notes": ["A learned potential took the relaxation's first steps, and DFT finished it. No distortion of lower symmetry was looked for, except any that an order of spins or orbitals brings, so the crystal may be unstable against one.", "The values with spin–orbit coupling rest on a further run, with no atom moved and the spins started along c. All the others leave it out. With Pa to Cm we haven't tested the coupling's effect on the formation energy against measurement, and it can differ much between functionals and between programs.", "The hull is built from a list of measured and predicted phases of these elements, in the same method. Most of those were relaxed by a learned potential and then loosely by DFT, which in a few left the potential's cell as it was.", "In our tests the cohesive energies of Th to Cm missed by up to 1 eV per atom.", "Without spin–orbit coupling, which lowers free atoms of Tl, Pb, Bi and Po, the cohesive energy is too high.", "The density takes Pu's mass number as 244.", "A label such as Cs1 counts that element's sites, in the structure's order.", "The formation energy is relative to bcc Cs, fcc Pb, distorted δ-Pu (not its usual form, antiferromagnetic in r²SCAN+rVV10, unlike the real metal) and trigonal Se.", "Our list of phases has no other structure of this formula, so none was compared.", "A partly filled 5f shell has several states in r²SCAN, and a calculation can end in one that is up to 0.1 eV per atom above the lowest, with another gap and another ranking of the magnetic orders.", "The moments on plutonium are the spins alone, without the orbital moment, which opposes the spin and is usually as large or larger. The real moments on plutonium, and their order, may be quite different, or they may vanish. With five 5f electrons plutonium's real moment is about 1 μB at most, and with six it is zero, so a larger spin here doesn't mean a larger real moment.", "Plutonium has no stable isotope, so this crystal is radioactive.", "r²SCAN+rVV10 can choose the wrong magnetic order, or give one to a crystal that really has none."], "structure": {"cell": {"a": 7.582, "b": 4.357, "c": 8.59, "beta": 106.76}, "sites": [["Cs", "1a", 0, 0, 0], ["Cs", "1e", 0.5, 0.5, 0], ["Pb", "1f", 0, 0.5, 0.5], ["Pu", "1g", 0.5, 0, 0.5], ["Se", "2m", 0.2553, 0, 0.6908], ["Se", "2n", 0.2893, 0.5, 0.3145]], "relaxed_in": "r²SCAN+rVV10", "before_relaxation": {"source": "a calculated one from the Alexandria database", "space_group": "P2/m", "cell": {"a": 7.705, "b": 4.413, "c": 8.64, "beta": 106.81}, "sites": [["Cs", "1a", 0, 0, 0], ["Cs", "1e", 0.5, 0.5, 0], ["Pb", "1f", 0, 0.5, 0.5], ["Pu", "1g", 0.5, 0, 0.5], ["Se", "2m", 0.2558, 0, 0.689], ["Se", "2n", 0.2918, 0.5, 0.3166]]}}, "values": {"formation_energy_eV_per_atom": -1.381, "energy_above_hull_meV_per_atom": 0, "cohesive_energy_eV_per_atom": 3.78, "band_gap_eV": 0.32, "gap_is_direct": false, "least_direct_gap_eV": 0.42, "density_g_per_cm3": 6.31, "volume_Å3_per_atom": 33.97, "magnetic_order": "antiferromagnetic", "kind_of_order_is_decided_in_this_method": true, "net_moment_μB_per_formula_unit": 0.0, "formation_energy_with_spin_orbit_eV_per_atom": -1.358, "band_gap_with_spin_orbit_eV": 0.31, "dimensions_of_bonding": 3, "is_polar": false, "nearest_neighbours_Å": {"Pu–Se": 2.81, "Pb–Se": 3.06, "Cs–Se": 3.51}, "neighbours": {"Cs1": "6 Se (4 at 3.67 and 2 at 3.71 Å) [CsSe₆ octahedron, angles 73 to 107°]", "Cs2": "6 Se (2 at 3.51 and 4 at 3.52 Å)", "Pb": "6 Se at 3.06 Å [PbSe₆ octahedron, angles 81 to 99°]", "Pu": "6 Se (2 at 2.81 and 4 at 2.89 Å) [PuSe₆ octahedron, angles 82 to 98°]", "Se1": "1 Pu at 2.81 Å, 2 Pb at 3.06 Å and 3 Cs (2 at 3.52 and 1 at 3.71 Å)", "Se2": "2 Pu at 2.89 Å, 1 Pb at 3.06 Å and 3 Cs (1 at 3.51 and 2 at 3.67 Å)"}, "lowest_mixture_of_other_formulas": [{"formula": "CsPuSe2", "space_group": "P6_3/mmc", "share_of_atoms": 0.5, "formation_energy_eV_per_atom": -1.832, "structure_is_from": "Alexandria"}, {"formula": "Cs2Se2", "space_group": "Pbam", "share_of_atoms": 0.25, "formation_energy_eV_per_atom": -1.179, "structure_is_by_analogy": true}, {"formula": "PbSe", "space_group": "Fm-3m", "share_of_atoms": 0.25, "formation_energy_eV_per_atom": -0.669, "structure_is_from": "the Materials Project"}], "energy_above_that_mixture_meV_per_atom": -3}, "notes_on_the_results": {"notes": ["Through its 6 Se, Pb shares edges with 2 Pb and 4 Pu. Through its 6 Se, Pu shares edges with 4 Pb and 2 Pu. That count leaves out Cs.", "Its gap is called direct or indirect in the zone of the magnetic cell, which is twice as large as the crystal's primitive cell and folds its bands. r²SCAN puts the filled 5f levels of plutonium too high and the empty ones too low, so the real gap may be much wider than r²SCAN's.", "Spin–orbit coupling changes the gap by at most a third, and on average narrows the direct gaps by under a third of the least one, so the bands are taken not to be inverted by it."]}, "run_times": {"relaxation_and_ground_state": ["The learned potential PET-OMat, first guess at the structure, which DFT may not use (8 atoms): 7 s on 4 vCPUs (AMD EPYC).", "r²SCAN+rVV10 single point, 5 runs (8 atoms, spin-polarised): from 64 s (36 k-points) to 4.2 min (80 k-points, light settings) on 4 vCPUs (AMD EPYC), summing to 10 min.", "r²SCAN+rVV10 single point, 12 runs (spin-polarised): from 27 s (16 atoms, 40 k-points, light settings) to 3.8 min (16 atoms, 72 k-points) on 16 vCPUs (AMD EPYC), summing to 19 min.", "r²SCAN+rVV10 relaxation, 3 runs (spin-polarised): from 1.7 min (16 atoms, 36 k-points, 3 steps) to 6.7 min (16 atoms, 36 k-points, 4 steps) on 16 vCPUs (AMD EPYC), summing to 10 min.", "r²SCAN+rVV10 relaxation, 2 runs (16 atoms, 72 k-points, spin-polarised): 4.3 min (4 steps) and 8.1 min (5 steps) on 32 vCPUs (AMD EPYC).", "r²SCAN+rVV10 single point with band energies, 4 runs (16 atoms, spin-polarised): from 63 s (24 k-points, bands at 11 k-points) to 3.3 min (72 k-points, bands at 96 k-points) on 16 vCPUs, summing to 7.6 min.", "r²SCAN+rVV10+SOC single point with band energies, 2 runs (16 atoms, 24 k-points): 13 min (bands at 11 k-points) and 45 min (with a search for the band edges over many further k-points) on 16 vCPUs (AMD EPYC).", "Together these used 33 vCPU-hours."]}}